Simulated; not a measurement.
{"formula": "WMo8", "space_group": "I4/mmm", "property": "Bader charges", "method": {"name": "r²SCAN, with Bader's analysis of the density", "program": "our DFT code", "known_error": "In our tests on over 100 crystals, our DFT code's and VASP's mean charges of an element differed by 0.01 e in the median, and by about 0.3 e at most, in perchlorates, where our DFT code's match a calculation with all the electrons."}, "notes": ["A Bader charge is not an oxidation state: in a salt it's usually smaller, and in an alloy it also counts how the atoms share the space.", "Our own script averages the atoms' charges, and gives any maximum of the density on a bond between two like atoms of a non-metal or metalloid to those atoms.", "Electrons between the atoms, as in an electride, count as an atom's unless the density has a maximum there.", "The values leave out spin–orbit coupling."], "values": {"mean_charges_e": {"W": -0.14, "Mo": 0.02}, "mean_basin_volumes_Å3": {"W": 16.8, "Mo": 15.5}}, "structure": {"cell": {"a": 9.459, "c": 3.152}, "sites": [["W", "2a", 0, 0, 0], ["Mo", "8h", 0.3333, 0.3333, 0], ["Mo", "8i", 0.3335, 0, 0]], "relaxed_in": "r²SCAN", "starting_structure": "a calculated one from the Open Quantum Materials Database"}, "ground_state": {"method": "r²SCAN", "program": "our DFT code", "energy_above_hull_meV_per_atom": 5, "magnetic_order": "none"}, "run_times": {"this_property": ["Our DFT code, r²SCAN single point with Bader charges (9 atoms, 648 k-points): 28 s on 4 vCPUs (AMD EPYC)."]}}